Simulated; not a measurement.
{"formula": "AgW2O2Br6", "space_group": "Cm", "property": "magnetic ground state among collinear orders", "method": {"name": "r²SCAN+U+rVV10 (U = 3 eV on W)", "program": "dft", "known_error": "On oxides and halides with a U in our tests, it told rightly whether a magnet has a net moment or is an antiferromagnet in 158 of 184, missed measured ordered moments by 0.3 μB on average, and gave an order to 10 of 11 that really have none. Its competing phases and elements may have used any of our builds. Put on one zero, their energies agreed within 0.13 meV per atom in nine of ten, but about one magnetic run in fifty ended in another state."}, "notes": ["The moments are spins alone, and a site's is that within a sphere whose radius is about 0.4 of its atom's shortest bond. That holds only a third to three quarters of a 4d or 5d ion's spin.", "A label such as W1 counts that element's sites, in the structure's order.", "The values with spin–orbit coupling rest on a further run, with no atom moved and the spins started along c. All the others leave it out.", "The magnetic orders were compared without spin–orbit coupling, which is strong on W, and can change which is lowest."], "caution": "Some of these results are doubtful; see the notes after them.", "structure": {"cell": {"a": 13.259, "b": 3.778, "c": 11.41, "beta": 110.73}, "sites": [["Ag", "2a", 0, 0, 0], ["W", "2a", 0.1695, 0, 0.3619], ["W", "2a", 0.3548, 0, 0.7102], ["O", "2a", 0.676, 0, 0.3689], ["O", "2a", 0.8523, 0, 0.7069], ["Br", "2a", 0.1455, 0, 0.5818], ["Br", "2a", 0.2065, 0, 0.1592], ["Br", "2a", 0.3271, 0, 0.9214], ["Br", "2a", 0.3783, 0, 0.4909], ["Br", "2a", 0.5572, 0, 0.8265], ["Br", "2a", 0.9716, 0, 0.2509]], "relaxed_in": "r²SCAN+U+rVV10 (U = 3 eV on W)", "starting_structure": "a calculated one from the Alexandria database"}, "values": {"magnetic_order": "antiferromagnetic", "kind_of_order_is_decided_in_this_method": false, "net_moment_μB_per_formula_unit": 0.0, "site_moments_μB": {"W1": [0.61, -0.61], "W2": [0.74, -0.74], "O1": [0.12, -0.12], "O2": [0.17, -0.17]}, "with_spin_orbit": {"sizes_of_spin_moments_μB": {"W": 0.66, "O": 0.13}}, "without_it_on_the_same_k_points": {"sizes_of_spin_moments_μB": {"W": 0.67, "O": 0.13}}, "list_of_orders": [{"order": "spins opposed in none of the W1–W1 pairs at 3.78 Å, none of the W2–W2 pairs at 3.78 Å, all of the W1–W2 pairs at 3.79 Å, none of the W1–W1 pairs at 6.92 Å and all of the W1–W2 pairs at 7.40 Å", "energy_meV_per_magnetic_atom": 0}, {"order": "spins opposed in none of the W1–W1 pairs at 3.78 Å, none of the W2–W2 pairs at 3.78 Å, all of the W1–W2 pairs at 3.79 Å, none of the W1–W1 pairs at 6.92 Å and none of the W1–W2 pairs at 7.40 Å", "energy_meV_per_magnetic_atom": 3.0}, {"order": "the ground state's order (spins opposed in none of the W1–W1 pairs at 3.78 Å, none of the W2–W2 pairs at 3.78 Å, none of the W1–W2 pairs at 3.79 Å, none of the W1–W1 pairs at 6.92 Å and all of the W1–W2 pairs at 7.40 Å)", "energy_meV_per_magnetic_atom": 3.1}, {"order": "spins opposed in all of the W1–W1 pairs at 3.78 Å, all of the W2–W2 pairs at 3.78 Å, all of the W1–W2 pairs at 3.79 Å, half of the W1–W1 pairs at 6.92 Å and half of the W1–W2 pairs at 7.40 Å (0.5 μB on W)", "energy_meV_per_magnetic_atom": 201}]}, "ground_state": {"method": "r²SCAN+U+rVV10", "program": "dft", "energy_above_hull_meV_per_atom": 15}, "notes_on_the_results": {"notes": ["By their coarse meshes of k-points, the list's energies can be several meV off.", "The crystal's relaxation moved far from the starting structure.", "The magnetic order is undecided, since the lowest states are too close to rank with confidence. One of them has a net moment of 3.0 μB per formula unit, and the values are for another. Spins are parallel out to 6.97 Å, and opposed in all of the W1–W2 pairs at 7.37 Å and in none of the W1–W1 pairs at 7.56 Å. The spins form (001) layers 3.7 to 7.0 Å apart, two up and two down. The pairs that O bridges at over 140° are W–O–W at 3.78 Å (174 to 178°), all parallel.", "This is the lowest state found from 20 collinear starts. The list's distances and energies, per W, are from rougher runs with fewer k-points, on the structure relaxed from parallel spins. With the two compared states relaxed and with the full k-points, this state lies 3.3 meV per W below parallel spins. The order that is lowest in the list ends 3.8 meV per W above this one. The list leaves out further states, from +3.4 up.", "The electrons with a U may settle in several states, and this is the lowest that a search found in this cell. A run that starts from free atoms' orbitals, with high parallel spins, ends instead in another metallic state. That lies 6 meV per atom above the lowest state that a search of the orbitals finds, with both on a starting guess that a learned potential had relaxed and DFT hadn't.", "The ground state's Fermi level lies about 0.6 eV above a gap of about 0.4 eV, with 2 electrons between them for every 22 atoms.", "A U works against bonds between atoms of Mo or W, and favours moments in their place. In our tests the U stretched the Mo–Mo pairs of four halides 0.6 to 0.7 Å beyond their measured lengths, which r²SCAN alone missed by 0.2 to 0.3. It stretched two other crystals' by 0.2, and left several as they were. In this crystal, atoms of Mo or W have moments, and their polyhedra share edges or faces. Not all such neighbours really bond. But if these do, their moments, their couplings and the gap may be false, and a form with shorter bonds may be more stable. An oxide may also seem much more stable than it is: of 36 with such moments, the U lowered the energy above the hull in 28, and by over 100 meV per atom in 11.", "The crystal comes out as a metal with its U, which suits insulators: a U favours moments, and an order of charges or orbitals that would open a gap can be missed."]}}